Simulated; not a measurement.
{"formula": "NdAu2In4", "space_group": "Pnma", "property": "orbital make-up of the electronic states", "method": {"name": "r²SCAN, with Löwdin's projections of the states", "program": "our DFT code", "known_error": "In our tests on 61 crystals, our DFT code and VASP agreed within 0.05 eV on a centre and 1 point on a share nine times in ten, but another choice of orbitals often changes a share by 10 to 60% of itself, and typically moves a centre by 0.1 eV, or by 0.3 for an early metal's d and 0.7 for a metal's p."}, "notes": ["Our DFT code projects the states on free atoms' orbitals, made orthogonal by Löwdin's method, and our own script averages over energy, so counts and shares are approximate.", "A shell's centre is the mean energy of the middle 80% of its filled states, over all its element's atoms, and its marks are the means around their 10% and 90% points. Its count includes its share of the bonds, so a formally empty shell has one too.", "Energies are from the Fermi level, and states are counted down to −12 eV, or −17 for Nd 5d, In 5s and In 5p. A shell may have gaps between its marks, so its centre is a mean and needn't be a level. Weight in a distant band can pull a mark far out, and the centre too.", "Densities of states are of both spins, and are converged to about 5%, except beside narrow peaks and in dips. Those at the Fermi level are averaged over about 0.1 eV, so beside a steep edge they take in its tail.", "The rest of the states lies in shells that aren't named, such as most elements' outer s, or in no orbital, as between the atoms. Most metals' empty p shells aren't projected on, so their neighbours' counts and shares take in part of that weight.", "The d shell of Nd is wide enough to take in part of the neighbours' states, so its weight in the filled states and at the Fermi level can be too high.", "These states are calculated without spin–orbit coupling, which would split Au 5d and In 5p.", "The remaining notes are on the crystal's structure and ground state.", "Nd is calculated as trivalent, with its 4f electrons held in the core, so their moment and levels are left out. Its PAW file is pslibrary's, regenerated with an added f projector that was set by agreement with VASP.", "The ground state's values with spin–orbit coupling are our DFT code's without it, plus the changes that VASP finds in r²SCAN, since our DFT code can't add it with our PAW files that hold 4f electrons in the core."], "values": {"filled_shells": {"Nd 5d": {"electrons_per_atom": 2.3, "centre_eV": -2.49, "lower_mark_eV": -6.7, "upper_mark_eV": -0.4}, "Au 5d": {"electrons_per_atom": 9.5, "centre_eV": -5.33, "lower_mark_eV": -6.3, "upper_mark_eV": -4.2}, "In 5s": {"electrons_per_atom": 1.2, "centre_eV": -5.85, "lower_mark_eV": -8.8, "upper_mark_eV": -1.7}, "In 5p": {"electrons_per_atom": 2.1, "centre_eV": -3.42, "lower_mark_eV": -7.5, "upper_mark_eV": -0.7}}, "states_at_the_fermi_level_per_eV_per_atom": 0.27, "mean_states_per_eV_per_atom_in_ranges_from_the_fermi_level": {"−1.5 to 0 eV": 0.39, "−0.3 to 0 eV": 0.29, "0 to 0.3 eV": 0.25, "0 to 1.5 eV": 0.41}, "shares_at_the_fermi_level_percent": {"In 5p": 42, "Nd 5d": 31, "In 5s": 13, "Au 5d": 6, "the rest": 8}, "states_at_the_fermi_level_per_eV_per_atom_of_its_element": {"Nd 5d": 0.59, "Au 5d": 0.058, "In 5s": 0.061, "In 5p": 0.2}}, "structure": {"cell": {"a": 18.516, "b": 4.628, "c": 7.534}, "sites": [["Nd", "4c", 0.143, 0.25, 0.03], ["Au", "4c", 0.2162, 0.25, 0.5379], ["Au", "4c", 0.4628, 0.25, 0.7468], ["In", "4c", 0.0651, 0.25, 0.4791], ["In", "4c", 0.3115, 0.25, 0.2405], ["In", "4c", 0.3152, 0.25, 0.8288], ["In", "4c", 0.4651, 0.25, 0.3663]], "relaxed_in": "r²SCAN", "starting_structure": "a measured one from the Crystallography Open Database"}, "ground_state": {"method": "r²SCAN", "program": "our DFT code", "energy_above_hull_meV_per_atom": 12, "magnetic_order_without_4f_moments": "none"}, "notes_on_the_results": {"notes": ["Within 1.5 eV of the Fermi level the density of states, per eV and atom and averaged over about 0.1 eV, is highest (0.67) at +1.45 eV. Within 1.5 eV of the Fermi level it is lowest (0.22) at +0.45 eV."]}, "run_times": {"this_property": ["Our DFT code, r²SCAN single point with density of states (28 atoms, 120 k-points, 504-point k-mesh for the density of states): 3.0 min on 16 vCPUs (AMD EPYC)."]}}